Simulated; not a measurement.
{"formula": "Pt2SbS6", "space_group": "C2/m", "property": "relaxed structure and formation energy", "method": {"name": "r²SCAN+rVV10", "program": "dft", "known_error": "On layered crystals in our tests, it missed measured formation enthalpies by 0.08 eV per atom and volumes by 1.9% on average. Its competing phases and elements may have used any of our builds. Put on one zero, their energies agreed within 0.13 meV per atom in nine of ten, but about one magnetic run in fifty ended in another state."}, "notes": ["A learned potential took the relaxation's first steps, and DFT finished it. No distortion of lower symmetry was looked for, except any that an order of spins or orbitals brings, so the crystal may be unstable against one.", "The values with spin–orbit coupling rest on a further run, with no atom moved. All the others leave it out.", "The hull is built from a list of measured and predicted phases of these elements, in the same method. Most of those were relaxed by a learned potential and then loosely by DFT, which in a few left the potential's cell as it was.", "In our tests the cohesive energies of 22 transition metals missed by 0.4 eV per atom on average, and a compound carries its elements' errors in proportion.", "The states at the Fermi level are averaged over about 0.1 eV.", "A label such as S1 counts that element's sites, in the structure's order.", "The formation energy is relative to fcc Pt, rhombohedral Sb and orthorhombic S₈.", "Our list of phases has no other structure of this formula, so none was compared."], "values": {"formation_energy_eV_per_atom": -0.335, "energy_above_hull_meV_per_atom": 50, "cohesive_energy_eV_per_atom": 4.06, "band_gap_eV": 0.0, "states_at_fermi_level_per_eV_per_atom": 0.29, "unenhanced_sommerfeld_coefficient_mJ_per_K2_per_mol_of_atoms": 0.67, "density_g_per_cm3": 6.26, "volume_Å3_per_atom": 20.75, "magnetic_order": "none", "formation_energy_with_spin_orbit_eV_per_atom": -0.335, "band_gap_with_spin_orbit_eV": 0.0, "states_at_fermi_level_with_spin_orbit_per_eV_per_atom": 0.29, "dimensions_of_bonding": 2, "is_polar": false, "nearest_neighbours_Å": {"Pt–S": 2.38, "Sb–S": 2.62}, "neighbours": {"Pt": "6 S (1 at 2.38, 2 at 2.39 and 3 at 2.40 Å) [PtS₆ octahedron, angles 84 to 96°]", "Sb": "6 S (4 at 2.62 and 2 at 2.63 Å) [SbS₆ octahedron, angles 82 to 98°]", "S1": "2 Pt at 2.40 Å and 1 Sb at 2.63 Å", "S2": "3 Pt (1 at 2.38 and 2 at 2.39 Å)", "S3": "1 Pt at 2.40 Å and 2 Sb at 2.62 Å"}, "shortest_distances_of_other_pairs_Å": {"Pt–Pt": 3.51, "Sb–Sb": 3.56, "Pt–Sb": 3.63}, "lowest_mixture_of_other_formulas": [{"formula": "PtS2", "space_group": "P-3m1", "share_of_atoms": 0.667, "formation_energy_eV_per_atom": -0.444, "structure_is_from": "the Materials Project"}, {"formula": "Sb2S3", "space_group": "Pnma", "share_of_atoms": 0.278, "formation_energy_eV_per_atom": -0.319, "structure_is_from": "the Materials Project"}, {"formula": "S", "share_of_atoms": 0.056}], "energy_above_that_mixture_meV_per_atom": 50}, "structure": {"cell": {"a": 11.386, "b": 3.563, "c": 10.064, "beta": 113.82}, "sites": [["Pt", "4i", 0.3299, 0, 0.6618], ["Sb", "2a", 0, 0, 0], ["S", "4i", 0.0153, 0, 0.2683], ["S", "4i", 0.3225, 0, 0.4224], ["S", "4i", 0.3174, 0, 0.8939]], "relaxed_in": "r²SCAN+rVV10", "before_relaxation": {"source": "a calculated one from the Alexandria database", "space_group": "C2/m", "cell": {"a": 12.443, "b": 3.609, "c": 10.497, "beta": 117.1}, "sites": [["Pt", "4i", 0.3302, 0, 0.6621], ["Sb", "2a", 0, 0, 0], ["S", "4i", 0.0248, 0, 0.2654], ["S", "4i", 0.3136, 0, 0.4258], ["S", "4i", 0.3265, 0, 0.8902]]}}, "notes_on_the_results": {"notes": ["Through its 6 S, Pt shares edges with 4 Pt and 2 Sb. Through its 6 S, Sb shares edges with 4 Pt and 2 Sb.", "The strongest bonds, judged by their lengths, form layers, and the shortest contact between those is S–S at 3.47 Å.", "No lower state came from starting with parallel spins."]}, "run_times": {"relaxation_and_ground_state": ["The learned potential PET-MAD, first guess at the structure, which DFT may not use (9 atoms): 14 s on 4 vCPUs (AMD EPYC).", "r²SCAN+rVV10 single point, 2 runs (9 atoms): 10 s (180 k-points, light settings) and 16 s (54 k-points, spin-polarised) on 4 vCPUs (AMD EPYC).", "r²SCAN+rVV10 single point, 2 runs (9 atoms, 180 k-points, spin-polarised, light settings): 6 to 8 s each on 16 vCPUs (AMD EPYC).", "r²SCAN+rVV10 relaxation, 2 runs (9 atoms): 13 s (200 k-points, 8 steps) and 15 s (540 k-points, 2 steps) on 16 vCPUs (AMD EPYC).", "r²SCAN+rVV10 single point with band energies (9 atoms, 288 k-points, bands at 315 k-points): 13 s on 16 vCPUs (AMD EPYC).", "r²SCAN+rVV10 single point with density of states (9 atoms, 135 k-points, 1,080-point k-mesh for the density of states): 11 s on 16 vCPUs (AMD EPYC).", "r²SCAN+rVV10+SOC single point with density of states (9 atoms, 135 k-points, 1,080-point k-mesh for the density of states): 33 s on 16 vCPUs (AMD EPYC).", "Together these used 29 vCPU-minutes."]}}